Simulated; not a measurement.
{"formula": "AgMg2AlSe4", "space_group": "I-42m", "property": "surface energy and band edges", "of": {"face": "(0 0 1)", "termination": "half a plane of Mg, with 2 Se at 1.44 Å beneath it as cut"}, "method": {"name": "r²SCAN+rVV10 on a slab, with HSE06 for the band edges that are marked so", "program": "dft", "known_error": "In our tests on ten faces, ionisation energies were on average 0.4 eV off in HSE06 and 0.8 in r²SCAN, and up to 1.1 and 1.7 too low (MgO), and seven faces' affinities 0.3 and 0.4 eV off on average, and up to 0.9 and 1.2; the surface energy is untested."}, "notes": ["The band edges are the crystal's own, and leave out the face's states in the gap.", "The cut leaves half of one plane on each side, and a face that ends in a whole plane can have very different values.", "The cut breaks 11.2 Mg–Se (2.56 Å) bonds per nm², for the two new faces together.", "The slab is bare and stoichiometric. A learned potential (PET-OMat) chose its cut and starting positions, from which r²SCAN+rVV10 relaxed it, with its middle held. A reconstruction may have been missed.", "The remaining notes are on the crystal's structure and ground state.", "r²SCAN+rVV10 puts Cu's and Ag's filled d levels too high, so such a compound's gap is typically 0.6 to 1.1 eV too narrow, and can close."], "caution": "Some of these results are doubtful; see the notes after them.", "structure": {"cell": {"a": 5.972, "c": 11.287}, "sites": [["Ag", "2a", 0, 0, 0], ["Mg", "4d", 0, 0.5, 0.25], ["Al", "2b", 0, 0, 0.5], ["Se", "8i", 0.2305, 0.2305, 0.3775]], "relaxed_in": "r²SCAN+rVV10", "starting_structure": "a calculated one from the Alexandria database", "slab": {"atoms": 32, "thickness_A": 22.6, "surface_cell": {"a": 5.97, "b": 5.97, "gamma": 90.0}}}, "values": {"surface_energy_J_per_m2": 0.75, "ionisation_energy_eV": 7.11, "electron_affinity_eV": 4.74, "ionisation_energy_hse06_eV": 7.53, "electron_affinity_hse06_eV": 4.62, "gap_at_face_eV": 1.74, "filled_surface_states_above_valence_top_eV": 0.63, "tensile_surface_stress_averaged_over_directions_N_per_m": -0.5, "outer_atoms_move_out_from_slab_middle_A": {"Mg": -2.13}}, "ground_state": {"method": "r²SCAN+rVV10", "program": "dft", "energy_above_hull_meV_per_atom": 10, "magnetic_order": "none"}, "notes_on_the_results": {"notes": ["Relaxing moves Mg atoms by up to 2.1 Å, so the values are of a face that has rearranged, and may no longer end as it was cut."]}, "run_times": {"this_property": ["The learned potential PET-OMat, first guess at the structure, which DFT may not use (8 atoms): 9 s on 4 vCPUs (Intel Xeon).", "The learned potential PET-OMat, screening and relaxations of candidate slabs, 3 runs (at most 128 atoms): from 61 s (1 face) to 5.6 min (13 faces) on 16 vCPUs, summing to 8.0 min.", "r²SCAN+rVV10 single point, 5 runs (cell with vacuum): from 17 s (48 atoms, 3 k-points) to 53 s (64 atoms, 8 k-points) on 16 vCPUs (AMD EPYC), summing to 2.3 min.", "r²SCAN+rVV10 single point, 8 runs: from 13 s (8 atoms, 54 k-points) to 74 s (48 atoms, 8 k-points, cell with vacuum) on 4 vCPUs, summing to 4.0 min.", "r²SCAN+rVV10 relaxation in a fixed cell, 2 runs (cell with vacuum, 5 steps): 52 s (24 atoms, 9 k-points) and 2.6 min (48 atoms, 6 k-points) on 4 vCPUs.", "r²SCAN+rVV10 relaxation in a fixed cell, 4 runs (cell with vacuum): from 18 s (24 atoms, 9 k-points, 5 steps) to 73 s (64 atoms, 6 k-points, 5 steps) on 16 vCPUs (AMD EPYC), summing to 2.5 min.", "r²SCAN+rVV10 single point with band energies, 3 runs (cell with vacuum): from 42 s (40 atoms, 9 k-points, bands at 13 k-points) to 2.7 min (64 atoms, 8 k-points, bands at 18 k-points) on 16 vCPUs (AMD EPYC), summing to 4.1 min.", "r²SCAN+rVV10 single point with band energies, 2 runs (8 atoms, bands at 1 k-point): 7 s (32 k-points) and 8 s (75 k-points) on 4 vCPUs (AMD EPYC).", "HSE06 single point with band energies (8 atoms, 75 k-points, bands at 1 k-point): 34 s on 16 vCPUs (AMD EPYC).", "HSE06 single point, 3 runs (cell with vacuum): from 2.5 min (24 atoms, 4 k-points) to 56 min (48 atoms, 3 k-points) on 16 vCPUs (AMD EPYC), summing to 63 min.", "Together these used 22 vCPU-hours.", "These runs were for 3 cuts of its faces together."]}}